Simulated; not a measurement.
{"formula": "Ni3OF5", "space_group": "P1", "property": "band gap", "method": {"name": "HSE06, without phonons or spin–orbit coupling", "program": "dft", "known_error": "In our tests on 44 magnetic insulators of 3d metals, HSE06 missed the measured gap, mostly an edge of absorption, by 0.7 eV on average, and was usually too wide."}, "notes": ["Whether the gap is direct is judged in the zone of the magnetic cell, which is twice as large as the crystal's primitive cell and folds its bands.", "Excitations within a partly filled d shell can absorb light far below this gap.", "The remaining notes are on the crystal's structure and ground state.", "r²SCAN+U can choose the wrong magnetic order, or give one to a crystal that really has none."], "values": {"band_gap_eV": 2.81, "gap_type": "direct", "least_direct_gap_eV": 2.81, "sizes_of_the_largest_moments_within_atomic_spheres_μB": {"Ni": 1.83, "O": 0.82}}, "structure": {"cell": {"a": 5.559, "b": 5.573, "c": 7.249, "alpha": 72.25, "beta": 72.35, "gamma": 72.38}, "sites": [["Ni", "1a", 0, 0, 0], ["Ni", "1a", 0.0077, 0.9973, 0.5068], ["Ni", "1a", 0.322, 0.3189, 0.6711], ["Ni", "1a", 0.3311, 0.3239, 0.1809], ["Ni", "1a", 0.6679, 0.6579, 0.3393], ["Ni", "1a", 0.6783, 0.641, 0.8384], ["O", "1a", 0.2319, 0.2227, 0.4699], ["O", "1a", 0.9715, 0.3483, 0.8366], ["F", "1a", 0.03, 0.6316, 0.1692], ["F", "1a", 0.0984, 0.0926, 0.2069], ["F", "1a", 0.3039, 0.687, 0.5066], ["F", "1a", 0.3725, 0.9487, 0.8391], ["F", "1a", 0.4303, 0.4182, 0.877], ["F", "1a", 0.5683, 0.5534, 0.138], ["F", "1a", 0.6351, 0.0204, 0.1717], ["F", "1a", 0.6954, 0.2948, 0.5115], ["F", "1a", 0.7719, 0.7624, 0.5389], ["F", "1a", 0.9013, 0.8834, 0.8048]], "relaxed_in": "r²SCAN+U (U = 2.4 eV on Ni)", "starting_structure": "a calculated one from the Alexandria database"}, "ground_state": {"method": "r²SCAN+U", "program": "dft", "energy_above_hull_meV_per_atom": 68, "band_gap_eV": 1.31, "magnetic_order": "antiferromagnetic"}, "run_times": {"this_property": ["HSE06 single point with band energies (36 atoms, 24 k-points, bands at 4 k-points, spin-polarised): 1.7 min on 32 vCPUs (Intel Xeon)."]}}